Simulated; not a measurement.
{"step": "Si2Cl6* → 2 SiCl3*", "covered_by": "N(CH3)2*, 5 in the cell, or 3.3 a nm²", "face": "NbSi₂(10-12)", "about": "Part of a network of reactions for the thermal atomic layer deposition of NbSi2 on itself. The slab was cut from the crystal at rev-vdW-DF2's lattice (a = 4.810, c = 6.607 Å), and is 7.6 Å thick, with its lowest 52% of atoms held and Si outermost. In rev-vdW-DF2 it had the lowest surface energy, by only 1 to 3%, of 24 endings of 6 low-index faces that aren't polar, each in its smallest cell, at chemical potentials midway between those of the film's equilibria with its two neighbouring solids. In rev-vdW-DF2's tests of this slab with Cl, CO and an adatom, a finer k-mesh than the energies' moved an energy of adsorption by up to 0.006 eV (0.5%), a wider cell (where the site was the same) by 0.01 eV (1.0%), and more held layers by 0.03 eV (2.5%), where the percentages are of those energies' mean size.", "method": "Plane-wave PAW DFT in our DFT code. rev-vdW-DF2 made the structures and vibrations, from starts that learned potentials proposed, and r²SCAN+rVV10, optB88-vdW and RPBE are single points on those structures. optB88-vdW is close kin to rev-vdW-DF2, so their agreement shows little. RPBE has no dispersion, so it binds large fragments too weakly, to the slab and to each other. A star marks what is adsorbed. Energies are electronic, with no zero-point energy unless they say so. PET-MAD ran with D3 dispersion. The slab is Nb27Si60, with its lowest 45 atoms held, in a cell of 1.53 nm² by 25 Å, with a dipole correction. Its k-mesh is 2×2 shifted for structures and 3×3 shifted for energies, which are extrapolated from a Gaussian smearing of 0.2 eV. Each energy had a search for lower electronic states. rev-vdW-DF2's also tested for a magnet, and the other methods have spin only where it found one. In a bond or a structure the slab's atoms are marked (s) and the layer's (l), and z is from the slab's highest atom under the layer alone. Atoms count as bonded within 1.22 times the sum of their covalent radii plus 0.1 Å, and hollows of different stacking aren't told apart. Wavenumbers are with the slab held still, so by the reduced mass the stretch of a bond to one of its atoms is too low, by up to about half where that atom is much the lighter. The layer is held still too, so the stretch of a heavy atom's bond to one of its light atoms can be several times too low. The layer's copies are spectators, and whatever the equation names is added to them. Every structure has that same count, which stay whole on the slab but are arranged anew, and its energy is taken against the layer alone, as its own search arranged it, which needn't be the lowest way. What is added can squeeze the spectators into the rest of a small cell, which can cost more than on a wide face at this coverage. Only a metal atom that is added, bare or in a complex, may bond to spectators, and not if one of its ligands is their like. Any other bond to one counts as another species, and so as another step. Whether such a layer would form, or last at a process's temperature, isn't tested here. Each reactant and product is at its lowest found, in a cell of its own with the whole layer. But Si2Cl6* was sought by landing the free molecule, so a lower form may lie behind a barrier. A path may pass through such a form, and the values still count from the given one.", "the_layer_alone_in_rev-vdW-DF2": {"copies_by_their_bonds": {"N to 1 Nb and 1 Si": 3, "N to 1 Si": 2}}, "search": "The learned potential PET-MAD began 36 scans and 80 guesses with the bonds half made, tried tops in 32 further arrangements of the spectators, and refined the lowest. DFT tried 2 of its lowest paths, and a lower one may exist. Moves between sites, of the spectators too, are taken to be faster than the step.", "known_errors": ["Against 15 barriers of small molecules on Ru, Rh, Ir and NiAl, derived from measurements (three are those of functionals that match molecular beams, one of them RPBE), the mean absolute error was 0.41 eV (46% of the mean size) in rev-vdW-DF2, 0.50 (55%) in r²SCAN+rVV10, 0.35 (39%) in optB88-vdW and 0.16 (18%) in RPBE. On average rev-vdW-DF2 put the 7 from the gas 0.56 eV (77%) too low, the 5 splittings on the surface 0.29 eV (31%) too low and the 3 recombinations 0.28 eV (22%) too high. In rev-vdW-DF2, 29 differences between them of over 0.2 eV (0.87 on average) were 58% off, and 86% had the right sign. So rev-vdW-DF2 missed our pass mark (0.2 eV and 25%, with differences under 50% off and 85% right in sign). RPBE met it. Trends between faces are barely tested. No measured case had a halogen, a precursor or a large ligand, or was on Mo or a silicide.", "That check is of clean faces. Among spectators only two values were checked, water's binding among O on Ru and CO's barrier to burning among O on Rh (with 0.44 of a layer, against the measured 0.5), and the mean absolute error was 0.18 eV (20% of the mean size) in rev-vdW-DF2, 0.33 (37%) in r²SCAN+rVV10, 0.18 (21%) in optB88-vdW and 0.27 (30%) in RPBE. These are too few for a pass.", "A lower arrangement may exist. A fragment that is no step's reactant has seldom had such a start.", "Of 161 random states and tops on covered faces, a search twice as long from another seed found one lower by over 0.1 eV for 29 (18%), by 1.12 eV at most, and only a higher one for 25. It found one for 1 of the 2 that had none.", "In 14 random cases with no spin in the narrower cells, VASP's r²SCAN+rVV10 gave the saddles' heights over their two ends within 0.008 eV of this program's on average (1.0% of their mean size), and 0.04 eV at worst."], "outcome": "On the lowest proposed path DFT couldn't converge this step's saddle, so the barrier is only an estimate, which may be too high or too low. The top is no stationary point: DFT relaxed it with its reacting coordinates held where PET-MAD's path was highest, and with springs on any other bond within the adsorbate that was about to part. ", "entrance": "PET-MAD pressed the molecule through the layer onto the slab and lifted it off in several ways, and DFT relaxed only the highest point of the lowest one or two, with the height of its centre held and springs that keep its bonds from stretching far, which can raise it. A point whose layer then moved by over 0.8 Å is passed over, so the easiest way in may be lower. It lay 5.8 Å from the slab, and at 0.62 eV against the free molecule in rev-vdW-DF2. It was still 1.6 Å above the layer there, so that energy probably comes from bending the molecule or rearranging the layer, which weren't told apart. It may be a real cost of getting ready to bind, or may be the search's. The layer moved by up to 0.3 Å in that relaxation, so a point further in may lie higher.", "in_rev-vdW-DF2": {"apart": {"Si2Cl6*": "it lies clear of the slab"}, "at_the_top": {"bonds_to_the_slab_Å": {"Si2–Si(s)": [2.29], "Cl3–Nb(s)": [2.7], "Si5–Si(s)": [2.35, 2.89], "Cl6–Nb(s)": [2.59], "Cl8–Nb(s)": [2.7]}, "own_bonds_Å": {"Cl1–Si2": 2.08, "Si2–Cl3": 2.18, "Si2–Cl4": 2.08, "Si5–Cl6": 2.57, "Si5–Cl7": 2.14, "Si5–Cl8": 2.31}, "bader_charge_e": -1.61, "bader_charges_e": {"Cl1": -0.73, "Si2": 1.57, "Cl3": -0.72, "Cl4": -0.74, "Si5": 1.04, "Cl6": -0.63, "Cl7": -0.72, "Cl8": -0.69}, "work_function_eV": {"the_layer_alone": 3.5, "with_it": 4.24}, "wavenumbers_cm-1": "44 49 73 81 95 108 112 125 132 140 144 153 156 169 193 208 223 267 270 284 397 439 470 513", "to_the_nearest_spectators_Å": ["Cl4–H(l) 2.52", "Cl4–N(l) 3.06", "Cl3–C(l) 3.13"], "structure_Å": "Cl1 0.00 0.00 3.78; Si2 0.94 -0.11 1.92; Cl3 2.64 1.24 1.75; Cl4 2.06 -1.84 2.23; Si5 -0.87 2.31 1.46; Cl6 0.99 4.08 1.27; Cl7 -1.32 3.10 3.39; Cl8 -2.88 1.20 1.23; Si(s) 0.10 0.14 -0.19; Nb(s) 2.46 1.37 -0.95; Si(s) -1.34 3.34 -0.61; Nb(s) 1.06 4.38 -1.31; Nb(s) -2.21 0.74 -1.35; H(l) 4.46 -1.46 2.92; N(l) 0.46 -4.37 1.61; C(l) 4.86 3.44 1.99"}}, "notes": ["The clean face's top is no saddle.", "The two faces' tops are bound in unlike ways, so their difference includes a change of path.", "In RPBE the reactant lies above the free molecule at this structure, so barriers and rates from that state mean little there."], "doubts": ["Some of these results are doubtful; see the notes after them."], "notes_on_the_results": {"doubts": ["In rev-vdW-DF2 1 of 5 starts of Si2Cl6* didn't stay as they were. The lowest of those became SiCl2SiCl3* + Cl*, 0.22 eV above the given state, which may be short-lived.", "The top, with the layer, moves an atom of the slab by about 1.47 Å, so it doesn't simply lie on the face as that was cut."]}, "run_times": ["a search for a fragment's layers with the learned potential PET-MAD (195 atoms): 8,173 s on 16 vCPUs (AMD EPYC).", "anneals by molecular dynamics, and relaxations with a learned potential, and not DFT (132 atoms): 112 s on one shared H100.", "relaxations with a learned potential, and not DFT (132 atoms): 1 s on one shared H100.", "rev-vdW-DF2 relaxation of a slab in our DFT code, 5 runs (132 atoms): 189 to 472 s each on 16 vCPUs (AMD EPYC, Intel Xeon).", "rev-vdW-DF2 single point on a slab in our DFT code, with a search for lower electronic states, 3 runs (132 to 140 atoms): 56 to 413 s each on 16 vCPUs (AMD EPYC, Intel Xeon).", "a search for a fragment's poses with the learned potential PET-MAD (95 atoms): 624 s on 16 vCPUs (AMD EPYC).", "a search for a step's saddles with the learned potential PET-MAD, 2 runs (95 to 140 atoms): 4,870 to 5,091 s each on 16 vCPUs (AMD EPYC, Intel Xeon).", "a search for a fragment's poses among spectators with the learned potential PET-MAD (140 atoms): 1,308 s on 16 vCPUs (AMD EPYC).", "rev-vdW-DF2 search for a saddle and its ends in our DFT code, with the learned potential PET-MAD choosing the steps (140 atoms): 3,044 s on 16 vCPUs (Intel Xeon).", "r²SCAN+rVV10 single point on a slab in our DFT code, with a search for lower electronic states, 2 runs (132 to 140 atoms): 257 to 582 s each on 16 vCPUs (AMD EPYC, Intel Xeon).", "optB88-vdW single point on a slab in our DFT code, with a search for lower electronic states, 2 runs (132 to 140 atoms): 88 to 257 s each on 16 vCPUs (AMD EPYC, Intel Xeon).", "RPBE single point on a slab in our DFT code, with a search for lower electronic states, 2 runs (132 to 140 atoms): 64 to 109 s each on 16 vCPUs (AMD EPYC, Intel Xeon).", "rev-vdW-DF2 force constants of an adsorbate by finite differences in our DFT code, 2 runs (140 atoms): 359 to 511 s each on 16 vCPUs (AMD EPYC, Intel Xeon)."]}